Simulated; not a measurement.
{"formula": "Ba4Sb2O", "space_group": "I4mm", "property": "Pockels effect", "method": {"name": "r²SCAN perturbation theory for χ⁽²⁾, the Raman tensors and the Born charges, and r²SCAN+rVV10 finite displacements for the vibrations at Γ, in a clamped cell at 0 K and at low optical frequency", "program": "The DFT code, with our own scripts for combining those by Veithen, Gonze and Ghosez's formula", "known_error": "In our tests on three crystals whose gaps in r²SCAN are under 1.5 eV, CdSe's r was 0.9 times the measured one, GaAs's 1.4 times, and CuCl's had the wrong sign."}, "notes": ["r is in Voigt's notation, with x, y and z along a, b and c. Symmetry gives the entries that aren't listed, and all change sign in the inverted crystal.", "Each largest value is over all polarisations of the light and directions of the field. The field's sense, which isn't given, is the one that makes r positive, and its parts' signs follow that.", "A field E changes the refractive index n by −n³rE/2.", "The values leave out spin–orbit coupling.", "The remaining notes are on the crystal's structure and ground state.", "Without spin–orbit coupling, a narrow gap in r²SCAN+rVV10 of a compound of Sb, Te, Hg or Tl can be too wide as well as too narrow.", "With spin–orbit coupling a gap in r²SCAN+rVV10 is usually too narrow, so it needn't be nearer the real one than the gap without."], "structure": {"cell": {"a": 5.221, "c": 18.496}, "sites": [["Ba", "2a", 0, 0, 0], ["Ba", "2a", 0, 0, 0.3454], ["Ba", "4b", 0, 0.5, 0.1652], ["Sb", "2a", 0, 0, 0.5298], ["Sb", "2a", 0, 0, 0.8033], ["O", "2a", 0, 0, 0.1463]], "relaxed_in": "r²SCAN+rVV10", "starting_structure": "a guess, made by putting other elements into another crystal's structure, and relaxing or resizing it with learned potentials"}, "values": {"largest_r_pm_per_V": 5.36, "largest_n3r_pm_per_V": 113, "largest_n3r_over_the_permittivity_along_the_field_pm_per_V": 6.21, "of_the_largest_r": {"light_polarised": "along c", "field": "along c", "electrons_part_pm_per_V": 2.72, "ions_part_pm_per_V": 2.64, "clamped_permittivity_along_the_field": 18.3, "vibrations_that_give_most": [{"frequency_cm-1": 215, "part_pm_per_V": 1.46, "kinetic_energy": "87% on O and 12% on Ba"}, {"frequency_cm-1": 117, "part_pm_per_V": 0.55, "kinetic_energy": "82% on Sb and 17% on Ba"}, {"frequency_cm-1": 76, "part_pm_per_V": 0.43, "kinetic_energy": "84% on Ba"}]}, "r_pm_per_V": {"r33": -5.36, "r51": 4.22, "r13": 2.83}, "electrons_parts_pm_per_V": {"r33": -2.72, "r51": 1.07, "r13": 1.01}, "ions_parts_pm_per_V": {"r33": -2.64, "r51": 3.15, "r13": 1.82}, "refractive_indices_for_light_polarised": {"across c": 2.843, "along c": 2.766}}, "ground_state": {"method": "r²SCAN+rVV10", "program": "dft", "energy_above_hull_meV_per_atom": 0, "magnetic_order": "none"}, "notes_on_the_results": {"notes": ["The electrons' response keeps r²SCAN's own gap, which is about 1.0 eV on its k-mesh, though a mesh can miss the band edges. The cell is clamped, as above its acoustic resonances, so the part that a piezoelectric strain adds is left out.", "The product n³r is largest for about the same light and field as r.", "The ratio of n³r to the clamped permittivity along the field is largest for about the same light and field as r."]}, "run_times": {"this_property": ["r²SCAN DFPT Raman tensors and χ⁽²⁾ with their ground state (7 atoms, 5×5×5 k-mesh, 10×10×10 k-mesh for the density and further k-points of its own for the field's response): 5.3 min on 16 vCPUs (Intel Xeon).", "r²SCAN+rVV10 finite-difference Γ-point phonons with their ground state (7 atoms, 100 k-points): 71 s on 16 vCPUs (Intel Xeon).", "r²SCAN DFPT permittivity and Born charges with their ground state (7 atoms, 100 k-points, 600-point k-mesh for the density and further k-points of its own for the field's response): 41 s on 16 vCPUs (AMD EPYC).", "Together these used 1.9 vCPU-hours."]}}